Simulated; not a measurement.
{"formula": "ScGa7N8", "space_group": "Cm", "property": "lattice thermal conductivity", "of": {"temperature_K": 600}, "method": {"name": "the phonons' Boltzmann equation with three-phonon, four-phonon and isotope scattering, and wave-like tunnelling between branches, on forces from r²SCAN", "program": "The DFT code, phono3py 4.13 and FourPhonon 1.3, with our own scripts for the force constants", "known_error": "In our test of r²SCAN near 300 K on 44 crystals that are bonded in three dimensions, it lay typically 13% above single crystals' measured values and 50% above polycrystals', and one in ten was off by a factor of 2."}, "notes": ["The conductivity is the ordered model's. Scattering by disorder is left out, so the disordered alloy's may be several times lower, above all where it mixes unlike masses.", "The conductivity is a mean over directions, for the perfect lattice as it is at 0 K, whether or not that survives to this temperature.", "The force constants were fitted to the forces in 142 randomly displaced supercells, with Born charges found by perturbation theory with r²SCAN.", "The strongest bonds set the cubic forces' share, which says little of a loosely held atom.", "The carriers' medians are weighted by the heat that each mode carries, and that of the free path needn't be the product of the other two. These medians follow whichever modes still carry the heat, so more scattering can raise them.", "Branches are counted from the lowest at each wavevector.", "The phonons' mesh has 490 wavevectors, and a listed mode's share of the heat is that of all its equivalent wavevectors together. The modes nearest Γ also stand for the longer waves that the mesh misses, so their shares, and those of the lowest frequencies, depend on the mesh.", "Tunnelling between branches is in the conductivity, and is left out of the shares of the heat and of the medians. Tunnelling isn't calculated again for any figure in grains, with one isotope or without four-phonon scattering.", "The grains' walls are taken to scatter every phonon.", "This cell is nearly made up of copies of a smaller one, whose branches it folds together, so tunnelling's share isn't settled. In our test, on structures that a learned potential relaxed and with its forces, practically pure MgO, Si and AlN in cells of 16 to 64 atoms got 11 to 25% less conductivity than in their own cells, and up to 22% of it counted as tunnelling, against under 1%.", "Wavevectors q are in the reciprocal axes of the conventional cell.", "The remaining notes are on the crystal's structure and ground state.", "The gap in r²SCAN is typically 20 to 30% too narrow, by our tests."], "structure": {"cell": {"a": 10.434, "b": 6.445, "c": 7.64, "beta": 133}, "sites": [["Sc", "2a", 0, 0, 0], ["Ga", "2a", 0.0884, 0, 0.6671], ["Ga", "2a", 0.504, 0, 0.0043], ["Ga", "2a", 0.5812, 0, 0.6645], ["Ga", "4b", 0.2518, 0.2526, 0.5012], ["Ga", "4b", 0.338, 0.248, 0.1709], ["N", "2a", 0.1984, 0, 0.9997], ["N", "2a", 0.2771, 0, 0.6679], ["N", "2a", 0.6937, 0, 0.0023], ["N", "2a", 0.7623, 0, 0.6538], ["N", "4b", 0.027, 0.2599, 0.1763], ["N", "4b", 0.4406, 0.2518, 0.5021]], "relaxed_in": "r²SCAN", "starting_structure": "an ordered model of a disordered alloy, made by putting other elements into a structure from the Materials Project or the Crystallography Open Database and relaxing it with the learned potential PET-OMat"}, "values": {"conductivity_W_per_m_K": 38, "conductivity_by_axis_W_per_m_K": {"a": 36, "b": 39, "c": 38}, "principal_conductivities_W_per_m_K": [36, 39, 39], "isotopically_pure_conductivity_W_per_m_K": 40, "conductivity_in_100_nm_grains_W_per_m_K": 19, "lattice_thermal_diffusivity_mm2_per_s": 12, "isochoric_heat_capacity_MJ_per_m3_K": 3.2, "heat_carriers": {"median_free_path_nm": 120, "median_speed_km_per_s": 3.7, "median_lifetime_ps": 27, "percent_of_heat_capacity_that_carries_half_the_heat": 1.2}, "frequency_below_which_heat_is_carried_cm-1": {"50%": 96, "90%": 198}, "percent_of_heat_by_frequency_cm-1": {"0 to 50": 15, "50 to 75": 20, "75 to 100": 17, "100 to 125": 14, "125 to 150": 7, "150 to 175": 8, "175 to 200": 10, "200 to 225": 5, "over 225": 4}, "percent_of_heat_by_branch": {"1": 23, "2": 23, "3": 23, "4": 3, "5": 2, "6": 1, "7 to 48": 25}, "modes_that_carry_the_most_heat": [{"branch": 3, "at": "q = (1/5, 1/7, −1/7)", "equivalent_wavevectors": 4, "frequency_cm-1": 73, "speed_km_per_s": 7.1, "lifetime_ps": 60, "percent_of_heat": 2.2}, {"branch": 3, "at": "q = (0, 1/7, 0)", "equivalent_wavevectors": 2, "frequency_cm-1": 55, "speed_km_per_s": 7.3, "lifetime_ps": 90, "percent_of_heat": 2.1}, {"branch": 3, "at": "q = (0, 0, 1/7)", "equivalent_wavevectors": 2, "frequency_cm-1": 65, "speed_km_per_s": 7.4, "lifetime_ps": 75, "percent_of_heat": 1.9}, {"branch": 3, "at": "q = (0, 1/7, 1/7)", "equivalent_wavevectors": 4, "frequency_cm-1": 83, "speed_km_per_s": 7.0, "lifetime_ps": 46, "percent_of_heat": 1.8}, {"branch": 3, "at": "q = (1/5, 0, −1/7)", "equivalent_wavevectors": 2, "frequency_cm-1": 52, "speed_km_per_s": 7.6, "lifetime_ps": 78, "percent_of_heat": 1.7}, {"branch": 3, "at": "q = (1/5, 1/7, 0)", "equivalent_wavevectors": 4, "frequency_cm-1": 83, "speed_km_per_s": 7.2, "lifetime_ps": 44, "percent_of_heat": 1.7}, {"branch": 3, "at": "q = (1/5, 0, 0)", "equivalent_wavevectors": 2, "frequency_cm-1": 62, "speed_km_per_s": 7.0, "lifetime_ps": 73, "percent_of_heat": 1.7}, {"branch": 2, "at": "q = (0, 1/7, 0)", "equivalent_wavevectors": 2, "frequency_cm-1": 30, "speed_km_per_s": 4.1, "lifetime_ps": 200, "percent_of_heat": 1.5}], "heat_capacity_weighted_anharmonic_linewidth_percent_of_frequency": 0.7, "cubic_forces_at_classical_thermal_displacements_percent_of_harmonic": 20, "four_phonon_percent_of_heat_carrying_phonons_scattering": 9, "tunnelling_percent_of_conductivity": null}, "ground_state": {"method": "r²SCAN", "program": "dft", "energy_above_hull_meV_per_atom": 71, "magnetic_order": "none"}, "notes_on_the_results": {"notes": ["The direction of the lowest principal value lies 6° from a.", "The conductivity would be 10% higher without four-phonon scattering, and 1% lower in the relaxation-time approximation.", "Our own correction for the longest sound waves, which phono3py's mesh samples poorly, gives 12% of the conductivity.", "A separate calculation of its harmonic spectrum, by frozen waves, found no imaginary mode at its own wavevectors."]}, "run_times": {"this_property": ["Drawing of randomly displaced supercells: 2 s on 4 vCPUs (Intel Xeon).", "r²SCAN single point, 92 runs: from 7 s (80 atoms, 4 k-points) to 17 s (80 atoms, 2×2×2 k-mesh) on 16 vCPUs (AMD EPYC), summing to 16 min.", "r²SCAN single point, 54 runs: from 8 s (48 atoms, 4 k-points) to 25 s (64 atoms, 4 k-points) on 4 vCPUs (AMD EPYC), summing to 14 min.", "r²SCAN DFPT permittivity and Born charges with their ground state (16 atoms, 96 k-points, further k-points of its own for the field's response): 75 s on 4 vCPUs (AMD EPYC 9R45).", "phono3py and FourPhonon, phonon Boltzmann transport with three-phonon scattering and randomly sampled four-phonon processes, after a fit of force constants to given forces (16 atoms, 490 three-phonon q-points): 9.1 min on 16 vCPUs (Intel Xeon).", "Together these used 7.6 vCPU-hours."]}}